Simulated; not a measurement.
{"formula": "Zr3AlC2", "space_group": "P6_3/mmc", "property": "thermal expansion", "method": {"name": "the quasi-harmonic approximation to first order (Grüneisen's relation), by finite displacements in r²SCAN", "program": "The DFT code for the forces and stresses, with our own scripts for the phonons and their sums", "known_error": "In our test of r²SCAN on 24 metals, mostly elements, the mean coefficient near 300 K was typically 10% from the measured one, and nine in ten were within 27%, while along an axis r²SCAN and PBEsol differed by up to 7 × 10⁻⁶/K in seven metals, and by 17 in a layered one."}, "notes": ["The phonons are frozen waves at 4 special wavevectors, in supercells of up to 48 atoms, with the crystal pulled and pushed by up to 0.8%.", "The modes and the stiffness are kept as at 0 K, so above 300 K a real crystal's coefficient usually rises further than these do.", "The full quasi-harmonic approximation, which lets the crystal soften as it swells and here, as a simplification, takes each frequency as a straight line in the strain, is no surer than the first order.", "In our test, a finer set of wavevectors typically moved the Grüneisen parameter of a group of modes by under 0.1, but by up to 0.4, and its mean frequency by up to 6%.", "The listed modes are at the volume of 0 K, and their Grüneisen parameters are for pressure from all sides. A single mode's is less sure than a group's, above all at a low frequency.", "In a metal the axes are much less sure than their mean.", "Left out are defects, melting and other changes of phase, and any anharmonicity beyond the modes' shift with strain.", "A mean coefficient is over the directions, and at one temperature unless a range is named. The bulk moduli are Reuss's bound. Those at 0 and 300 K are the static lattice's at those temperatures' volumes, so they have only the softening that comes from swelling. The modes are grouped by frequency, and their Grüneisen parameters are weighted by heat capacity. Those, the thermal pressures and any compliances are at the volume of 0 K with zero-point motion, and the mean coefficient is the thermal pressure over three times the modulus there.", "Wavevectors q are in the reciprocal axes of the conventional cell."], "structure": {"cell": {"a": 3.335, "c": 19.938}, "sites": [["Zr", "2a", 0, 0, 0], ["Zr", "4f", "1/3", "2/3", 0.1304], ["Al", "2b", 0, 0, 0.25], ["C", "4f", "1/3", "2/3", 0.5709]], "relaxed_in": "r²SCAN", "starting_structure": "a calculated one from the Open Quantum Materials Database"}, "values": {"mean_linear_expansion_at_300_K_1e-6_per_K": 6.8, "expansion_by_axis_at_300_K_1e-6_per_K": {"a": 7.4, "b": 7.4, "c": 5.8}, "thermal_pressure_by_axis_at_300_K_MPa_per_K": {"a": 3.3, "b": 3.3, "c": 2.5}, "compliances_at_0_K_per_TPa": {"S11 + S12": 2.81, "S13": -0.76, "S33": 4.23}, "mean_linear_expansion_by_temperature_1e-6_per_K": {"100 K": 3.5, "200 K": 5.8, "300 K": 6.8, "400 K": 7.3, "500 K": 7.6, "700 K": 7.8, "1000 K": 8.0, "1300 K": 8.1}, "mean_linear_expansion_from_300_to_1000_K_1e-6_per_K": 7.7, "fully_quasi_harmonic_expansion_at_300_K_1e-6_per_K": 7.1, "mean_gruneisen_parameter_at_300_K": 1.43, "mean_frequency_by_third_of_the_modes_cm-1": {"lowest": 146, "middle": 243, "highest": 547}, "gruneisen_parameter_by_third_of_the_modes": {"lowest": 1.7, "middle": 1.4, "highest": 1.0}, "part_of_mean_expansion_by_third_of_the_modes_1e-6_per_K": {"lowest": 3.2, "middle": 2.4, "highest": 1.2}, "thermal_pressure_at_300_K_MPa_per_K": 3.0, "zero_point_swelling_percent_of_volume": 0.48, "volume_at_300_K_Å3_per_atom": 16.15, "density_at_300_K_g_per_cm3": 5.57, "static_bulk_modulus_GPa": 149, "bulk_modulus_at_0_K_GPa": 147, "bulk_modulus_at_300_K_GPa": 145, "heat_capacity_at_constant_pressure_at_300_K_J_per_K_mol_atoms": 20.6, "specific_heat_at_300_K_J_per_g_K": 0.38, "electrons_part_of_heat_capacity_J_per_K_mol_atoms": 0.2, "calculated_wavevectors": [{"at": "A", "percent_of_zone": 6.2, "modes_as_cm-1_and_gruneisen_parameter": [[35, 1.7], [35, 1.7], [35, 1.7], [35, 1.7], [54, 1.9], [54, 1.9], [117, 1.3], [117, 1.3], [117, 1.3], [117, 1.3], [164, 2.1], [164, 2.1], [164, 2.1], [164, 2.1], [176, 1.05], [176, 1.05], [192, 1.29], [192, 1.29], [192, 1.29], [192, 1.29], [263, 1.58], [263, 1.58], [315, 2.07], [315, 2.07], [470, 1.03], [470, 1.03], [539, 0.99], [539, 0.99], [539, 0.99], [539, 0.99], [546, 0.99], [546, 0.99], [546, 0.99], [546, 0.99], [590, 0.94], [590, 0.94]]}, {"at": "q = (1/4, 0, 1/2)", "percent_of_zone": 37.5, "modes_as_cm-1_and_gruneisen_parameter": [[99, 0.5], [99, 0.5], [116, 0.9], [116, 0.9], [143, 1.5], [143, 1.5], [144, 1.4], [144, 1.4], [165, 1.6], [165, 1.6], [170, 1.95], [170, 1.95], [196, 1.05], [196, 1.05], [203, 1.2], [203, 1.2], [205, 1.44], [205, 1.44], [232, 1.28], [232, 1.28], [268, 1.27], [268, 1.27], [305, 2.22], [305, 2.22], [490, 1.08], [490, 1.08], [539, 1.03], [539, 1.03], [542, 1.0], [542, 1.0], [546, 1.0], [546, 1.0], [557, 1.05], [557, 1.05], [581, 0.99], [581, 0.99]]}, {"at": "L", "percent_of_zone": 18.8, "modes_as_cm-1_and_gruneisen_parameter": [[51, 6.9], [51, 6.9], [111, 2.6], [111, 2.6], [182, 1.5], [182, 1.5], [188, 1.65], [188, 1.65], [193, 1.51], [193, 1.51], [198, 1.03], [198, 1.03], [209, 1.37], [209, 1.37], [209, 0.98], [209, 0.98], [237, 1.16], [237, 1.16], [253, 1.21], [253, 1.21], [278, 1.38], [278, 1.38], [308, 2.16], [308, 2.16], [499, 1.03], [499, 1.03], [518, 1.11], [518, 1.11], [542, 1.07], [542, 1.07], [545, 1.0], [545, 1.0], [578, 1.02], [578, 1.02], [623, 1.01], [623, 1.01]]}, {"at": "q = (1/4, 1/4, 1/2)", "percent_of_zone": 37.5, "modes_as_cm-1_and_gruneisen_parameter": [[77, 2.8], [77, 2.8], [133, 2.1], [133, 2.1], [181, 1.7], [181, 1.7], [187, 1.2], [187, 1.2], [194, 1.37], [194, 1.37], [206, 1.45], [206, 1.45], [207, 1.33], [207, 1.33], [226, 1.06], [226, 1.06], [235, 1.03], [235, 1.03], [258, 1.38], [258, 1.38], [262, 1.06], [262, 1.06], [301, 2.33], [301, 2.33], [504, 1.09], [504, 1.09], [514, 1.03], [514, 1.03], [549, 1.02], [549, 1.02], [567, 0.99], [567, 0.99], [579, 0.95], [579, 0.95], [598, 1.04], [598, 1.04]]}]}, "measured": ["Measured: density 5.77 g/cm³ (theoretical density from lattice parameters).", "Measured: linear thermal expansion coefficient 7.6 10⁻⁶/K (polycrystal, in the basal plane, 298 to 673 K, variable-temperature XRD).", "Measured: linear thermal expansion coefficient 9.5 10⁻⁶/K (polycrystal, along c, 298 to 673 K, variable-temperature XRD)."], "ground_state": {"method": "r²SCAN", "program": "dft", "energy_above_hull_meV_per_atom": 18, "magnetic_order": "none"}, "notes_on_the_results": {"notes": ["The wavevectors were chosen by the learned potential PET-OMat, which gives 6.6 × 10⁻⁶/K for the mean coefficient at 300 K, on a structure that the potential relaxed and DFT didn't. In our tests such a set typically missed a denser one's mean coefficient by 1%, and one time in ten by 4%, and an axis by three times as much.", "No mode at these wavevectors has a negative Grüneisen parameter.", "In DFT the crystal has no imaginary mode at the wavevectors that were calculated for these numbers, near the volume that zero-point motion gives it. The electrons are smeared by 0.25 eV, which can hide an instability that comes from states near the Fermi level. The crystal is stable throughout the zone in the learned potential PET-OMat, on a structure that the potential relaxed and DFT didn't. But in the learned potential PET-OMAD, which relaxes the structure in place of DFT, the crystal has an imaginary mode of 76i cm⁻¹ at rest or under a slight strain. None of the distortions that DFT tried, which a separate search in learned potentials chose and which were frozen in with nothing relaxed, lowers its energy by as much as 0.3 meV per atom. If it has a very soft mode after all, so few wavevectors miss what that adds.", "A separate calculation of its harmonic spectrum, by frozen waves, found no imaginary mode at its own wavevectors."]}, "run_times": {"this_property": ["The learned potential PET-OMAD, relaxation, and quasi-harmonic phonons in supercells (12-atom unit cell): 71 s on 4 vCPUs (AMD EPYC).", "The learned potential PET-MAD, relaxation, and quasi-harmonic phonons in supercells (12-atom unit cell): 89 s on 4 vCPUs (AMD EPYC).", "The learned potential PET-OMat, relaxation, and quasi-harmonic phonons in supercells (12-atom unit cell): 72 s on 4 vCPUs (AMD EPYC).", "The learned potential PET-MAD, search for soft phonons and shears in small supercells, with nothing relaxed (12-atom unit cell, 4 irreducible q-points): 27 s on 4 vCPUs (AMD EPYC).", "The learned potential PET-OMat, search for soft phonons and shears in small supercells, with nothing relaxed (12-atom unit cell, 4 irreducible q-points): 19 s on 4 vCPUs (AMD EPYC).", "r²SCAN single point, 2 runs (24 atoms, 240 k-points): 27 to 39 s each on 4 vCPUs (Intel Xeon 6975P-C).", "r²SCAN single point, 85 runs: from 11 s (12 atoms, 675 k-points) to 69 s (48 atoms, 48 k-points) on 16 vCPUs (AMD EPYC), summing to 47 min.", "r²SCAN single point, 14 runs (12 atoms, 507 k-points): 17 to 24 s each on 4 vCPUs (AMD EPYC), summing to 4.6 min.", "Together these used 13 vCPU-hours."]}}